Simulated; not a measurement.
{"formula": "Sc2S3", "space_group": "Fddd", "property": "point defect", "of": {"defect": "interstitial Sc"}, "method": {"name": "HSE06 supercell at one k-point, with the atoms held where r²SCAN left them after a search in PBEsol, and corrected for its size", "program": "VASP 6.6.1, with our DFT code for the band gap and the permittivities, and pydefect 0.10.1 for the correction", "known_error": "This sort of defect wasn't checked systematically, but donors' levels deeper than 0.1 eV were 0.3 eV from measured ones on average, and anion vacancies' 0.5 eV."}, "notes": ["Charges from +3 to +1 were calculated, in a supercell of 60 atoms whose images lie 10.4 Å apart. There, at one mean-value k-point, away from Γ, VASP relaxed nine defect structures with PBEsol, and then, with r²SCAN, the best at each charge that the defect held. A relaxation stops, often at its first step in the second functional, once it is predicted to gain under 4 meV more in the first or 8 meV in the second, and that gain is counted. One that runs out of steps may have up to 50 meV left. The size correction (after Kumagai and Oba) uses a static permittivity of 19 to 20 by axis.", "Each charge's spin was chosen in PBEsol, at a k-point that splits degenerate levels, so a higher one may be the true one. Only its likeliest places were calculated, so a lower one may have been missed. Only the nearest neighbours are listed, so longer bonds may be left out.", "The remaining notes are on the crystal's structure and ground state.", "The gap in r²SCAN is typically 20 to 30% too narrow, by our tests."], "caution": "Some of these results are doubtful; see the notes after them.", "values": {"host_band_gap_eV": 1.99, "stable_charges": [3, 2, 1, 0], "further_charges_may_be_stable": true, "transition_levels": [{"charges": "+3/+2", "above_valence_band_eV": null, "below_conduction_band_eV": null}, {"charges": "+2/+1", "above_valence_band_eV": null, "below_conduction_band_eV": null}, {"charges": "+1/0", "above_valence_band_eV": null, "below_conduction_band_eV": null}]}, "structure": {"origin_choice": 2, "cell": {"a": 7.414, "b": 10.418, "c": 22.121}, "sites": [["Sc", "16g", 0.125, 0.125, 0.0414], ["Sc", "16g", 0.125, 0.125, 0.3775], ["S", "16e", 0.3654, 0.125, 0.125], ["S", "32h", 0.1166, 0.3702, 0.2056]], "relaxed_in": "r²SCAN", "starting_structure": "a calculated one from the Materials Project"}, "ground_state": {"method": "r²SCAN", "program": "our DFT code", "energy_above_hull_meV_per_atom": 0, "magnetic_order": "none"}, "notes_on_the_results": {"notes": ["VASP then ran HSE06 on three of the defect's structures and on the perfect cell, with the atoms held. Those are the states that were stable in r²SCAN or might become so, and the hybrid hasn't tested any other charge. The valence-band top is the perfect cell's highest level, moved by r²SCAN's step from its k-point to the true top, and the gap of 2.0 eV is HSE06's by our DFT code.", "A carrier is widely spread in the hybrid. In so small a cell its exchange with itself and the size correction then make its level too deep, so that isn't settled.", "As the Fermi level rises through the gap, the defect's charge goes from +3 to +2, then +1, then 0. (+3/+2) isn't settled, and came out 1.74 eV above the valence-band top and 0.26 eV below the conduction-band bottom. (+2/+1) isn't settled, and came out 1.92 eV above the valence-band top and 0.07 eV below the conduction-band bottom. (+1/0) is shallow: no supercell had that charge, and a hydrogen-like model with a calculated band mass of 0.57 free-electron masses binds it by roughly 0.02 eV. No negative state was found to be stable in the gap.", "Counting from the valence-band top, the study from r²SCAN's energies, in the same gap, has (+3/+2) at 1.85 eV; (+2/+1) not settled; (+1/0) not settled. Not all of that study's levels are settled.", "At a charge of +3, it has 6 S at 2.58 to 2.60 Å. At a charge of +2, with one unpaired electron and 49% of the atoms' spin on five Sc, it has 6 S at 2.58 to 2.62 Å. At a charge of +1, it has 6 S at 2.59 to 2.63 Å.", "At a charge of +2 and +1 a carrier has a wide orbital, which in so small a cell gains up to 0.10 eV too much by exchange with itself, so it may be bound that much less.", "Where Sc has a partly filled d or f shell, its levels are less sure, since its structures and spins are r²SCAN's, and a hybrid too can misplace such a shell. No run was made at a charge of 0, so a deeper state there isn't ruled out. No run was made at a negative charge, since the search stops where PBEsol shows no level of the defect's own for more electrons, so such a state isn't ruled out."]}, "run_times": {"this_property": ["Our DFT code, r²SCAN single point (20 atoms, 24 k-points): 10 s on 4 vCPUs (AMD EPYC).", "Our DFT code, HSE06 single point (20 atoms, 48 k-points): 1.7 min on 32 vCPUs (AMD EPYC).", "Our DFT code, r²SCAN single point with band energies (20 atoms, 63 k-points, bands at 4 k-points): 13 s on 4 vCPUs (AMD EPYC).", "Our DFT code, r²SCAN DFPT Γ-point phonons, permittivity and Born charges with their ground state (20 atoms, 48 k-points, further k-points of its own for the field's response): 70 s on 16 vCPUs (AMD EPYC).", "pydefect, finite-size charge corrections, 15 runs: 2 to 3 s each on 4 vCPUs (AMD EPYC), summing to 34 s.", "Its runs, timed or not, include those on the perfect crystal, and the semilocal search for the defect's structures."]}}